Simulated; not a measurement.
{"formula": "Cu2SnS3", "space_group": "Cc", "property": "band gap", "method": {"name": "HSE06, without phonons or spin–orbit coupling, but for the values that name the coupling", "program": "dft", "known_error": "In our tests on 80 compounds of Cu or Ag, HSE06 missed the measured gap by 0.35 eV on average, and was usually too narrow."}, "notes": ["The change that spin–orbit coupling makes to the gap is from HSE06 made self-consistent with it.", "The remaining notes are on the crystal's structure and ground state.", "r²SCAN puts Cu's and Ag's filled d levels too high, so such a compound's gap is typically 0.6 to 1.1 eV too narrow, and can close."], "values": {"band_gap_eV": 0.58, "gap_type": "direct", "valence_top_at": "Γ", "conduction_bottom_at": "Γ", "least_direct_gap_eV": 0.58, "band_gap_with_spin_orbit_eV": 0.57, "least_direct_gap_with_spin_orbit_eV": 0.57}, "structure": {"cell": {"a": 6.642, "b": 11.503, "c": 6.664, "beta": 109.65}, "sites": [["Cu", "4a", 0, 0.0816, 0], ["Cu", "4a", 0.0091, 0.2478, 0.4991], ["Sn", "4a", 0.0205, 0.4071, 0.0164], ["S", "4a", 0.3707, 0.0904, 0.1166], ["S", "4a", 0.3752, 0.2608, 0.6348], ["S", "4a", 0.4056, 0.4154, 0.135]], "relaxed_in": "r²SCAN", "starting_structure": "a measured one from the Crystallography Open Database"}, "ground_state": {"method": "r²SCAN", "program": "dft", "energy_above_hull_meV_per_atom": 19, "band_gap_eV": 0.0, "band_gap_with_spin_orbit_eV": 0.0, "magnetic_order": "none"}, "notes_on_the_results": {"notes": ["The structure was relaxed as a metal's, since r²SCAN leaves it no gap."]}, "run_times": {"this_property": ["HSE06 single point with band energies, 6 runs (12 atoms): from 77 s (3×3×3 k-mesh, bands at 4 k-points) to 3.1 min (48 k-points, bands at 5 k-points) on 16 vCPUs, summing to 13 min.", "HSE06 single point, 3 runs (12 atoms): from 42 s (3×3×3 k-mesh) to 78 s (48 k-points) on 16 vCPUs, summing to 2.9 min.", "HSE06+SOC single point with band energies, 2 runs (12 atoms, 48 k-points): 8.8 min (bands at 1 k-point) and 11 min (bands at 5 k-points) on 32 vCPUs (AMD EPYC).", "Together these used 15 vCPU-hours."]}}